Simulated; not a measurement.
{"what": "Modifying a surface, as before an etch: added HF, on AlN(10-10), with one NH₂ on each top Al and one H on each top N", "coverage": "2 HF molecules in the cell, which is 2.2 per nm², or 1/3 for each (1×1) cell of the unreconstructed face", "series": "The coverage changes, through 1, 2, 4, 6 and 8 in the cell.", "method": "Plane-wave PAW DFT in our DFT code, with a smooth cutoff centred on 570 eV, a Γ-centred 2×2 mesh, a dipole correction, and Gaussian smearing of 0.02 eV, extrapolated to zero. Slabs and gases were relaxed in r²SCAN+rVV10. RPBE, rev-vdW-DF2 and HSE06 are single points on the r²SCAN+rVV10 structures and lattice, and of those only rev-vdW-DF2 has dispersion. The cell keeps the untreated lattice, so a modified layer can be strained. Energies have no zero-point, thermal or spin–orbit terms, and none is a barrier. Each slab's energy had a search for lower electronic states, spin-polarised ones included (a lighter one in HSE06). Each gas is the lowest of a few shapes, in each functional's own lowest spin, which needn't be the measured ground state.", "starting_surface": "Al₄₈H₃₆N₆₀, over 92.6 Å². The slab was cut from the bulk crystal, with 4 bilayers and the same ending on its back. That and the lowest 2 bilayers are held. The best arrangements from annealing with the learned potential PET-MAD-S were at most 0.01 eV lower in DFT.", "search": "Basin hopping with short anneals, on the learned potentials PET-MAD-XS and PET-MAD-S (1.6), which have no spin, tried 4,988 structures, with the added atoms on the surface, in its bonds and beneath it. The lowest structures on like materials, at a neighbouring coverage (after a further search) and with other added elements were also tried here, first on a learned potential. The structure shown was missed by this coverage's own search, and found by a further search from a neighbouring coverage's lowest. The surface's own atoms could move, but none was added or lost. A structure didn't count if a molecule had come off (but for a hydride that hydrogen bonds hold), if two like added atoms had bonded, if one lay among the held atoms, or if it stood over 6 Å above the starting top. DFT calculated 19 of them and relaxed 14, with PET-MAD-S choosing the optimiser's steps. The lowest in this cell needn't be the real surface's form, nor one that it can reach.", "known_errors": "This surface's values haven't been checked against measurements. On elemental metals, r²SCAN+rVV10 overbound 14 measured adatoms by a mean 12% of their bonds (0.41 eV), and RPBE erred by 5%. Against nine measured enthalpies of reactions among main-group gases, the bare electronic energies were off by a mean 2% (0.16 eV) in r²SCAN+rVV10, 8% in RPBE, 5% in rev-vdW-DF2 and 2% in HSE06. Against four of tungsten's fluorides, which also lack spin–orbit coupling, r²SCAN+rVV10 overbound by a mean 7% (0.9 eV). Removal energies haven't been checked against measurements, and aren't etch rates. They can jump by several eV between coverages, with how well the hole heals. Of about 1,600 whose remaining atoms another calculation also reached, a fifth were over 10% lower with the rest in its lowest known form. RPBE's removal energies can be far below the others'. In one test each on Si, TiN and HfO₂, relaxing the slabs in RPBE at its own volume raised them by 1, 5 and 19% (up to 0.65 eV), which closed under a fifth of that difference. A second search, twice as hard and from another seed, ended over 0.05 eV a cell above or below the first in 3 of 78 plain overlayers, and in 33 of 76 rebuilt layers. Those 33 differed by a median 3% of the mean reaction energy (0.04 eV), and four by over 10%. On the same structures and one k-point, VASP differed from our DFT code by a mean 0.7% in both 173 reaction energies (0.01 eV) and 100 removal energies (0.03 eV).", "lowest_structure_in_r²SCAN+rVV10": "The added atoms lie on the surface, and break none of its back bonds. Still whole: 0 of the 2 HF. Formed, and still on the surface: 2 NH₃.", "reaction_energies_eV (negative is downhill)": [{"reaction": "HF(g) → HF(surface, split or whole)", "mean_from_the_starting_surface": {"r²SCAN+rVV10": -1.87, "RPBE": -1.59, "rev-vdW-DF2": -1.75, "HSE06": -1.69}, "methods_on_its_sign": "they agree", "mean_from_1_to_2_in_the_cell": {"r²SCAN+rVV10": -1.88, "RPBE": -1.63, "rev-vdW-DF2": -1.76, "HSE06": -1.71}}], "taking_off_an_atom": {"about": "The energy to take one atom of the surface into the gas, alone or with ligands from within 5 Å. PET-MAD-S ranked up to 12 unlike atoms that have enough within that reach, mostly with only their own and the nearest others, and DFT relaxed what the easiest of those left behind. That had no further search, so each value is an upper bound on its reaction's energy in this cell. A lone atom was taken from a modified site. Bonds and moves are net changes, since a like atom can drop into the hole. Only these products were tried.", "from_this_surface": [{"leaves_as": "NH₃(g)", "its_unpaired_electrons_in_r²SCAN+rVV10": 0, "energy_eV": {"r²SCAN+rVV10": 0.49, "RPBE": 0.08, "rev-vdW-DF2": 0.44, "HSE06": 0.27}, "methods_on_the_sign": "they agree", "its_ligands": "It had 3 of its 3 ligands already.", "atoms_tried": 6, "largest_move_of_the_rest_Å": 0.24}]}, "the_modified_layer": {"about": "All in r²SCAN+rVV10, as means over each group. For the surface's own atoms, two numbers are the values before and after the modification. Bonds are judged by distance. A back bond joins two of the starting surface's atoms, other than H and terminal groups, and counts as broken once it's 25% longer or another atom has gone into it. ICOHP (more negative for a stronger covalent bond, and not a bond energy) and the bond order ICOBI come from our DFT code's own, still provisional projection, and compare only between bonds of the same elements. Bader's charges are left out where their basins are in doubt. Löwdin's depend on the projection, and show only trends.", "added_atoms": [{"atoms": "2 F, bonded to 1 Al", "height_over_those_Å": 1.6, "Bader_charge_e": -0.9, "Löwdin_charge_e": -0.55, "F–Al": {"length_Å": 1.692, "ICOHP_eV": -7.32, "ICOBI": 0.57}}, {"atoms": "2 H, bonded to 1 N", "height_over_those_Å": 0.99, "Bader_charge_e": 0.35, "Löwdin_charge_e": 0.32, "H–N": {"length_Å": 1.014, "ICOHP_eV": -8.76, "ICOBI": 0.9}}], "lowest_and_highest_added_atom_over_the_starting_top_Å": [-0.95, 1.74], "mean_distance_to_the_nearest_like_added_atom_Å": {"F": 4.97, "H": 4.96}, "the_surface's_atoms": [{"atoms": "2 Al, bonded to 1 F of the added atoms", "rise_Å": -0.07, "Bader_charge_e": [2.51, 2.53], "change_of_Löwdin_charge_e": 0.12, "back_bonds_an_atom": {"before": 3.0, "kept": 3.0}, "kept_back_bonds": {"to": "N", "length_Å": [1.898, 1.877], "ICOHP_eV": [-5.41, -5.6], "ICOBI": [0.58, 0.596]}}, {"atoms": "2 lifted N, bonded to 1 H of the added atoms", "rise_Å": 1.51, "Bader_charge_e": [-1.55, -1.12], "change_of_Löwdin_charge_e": 0.14}], "broken_back_bonds_in_the_cell": 0, "held_by_hydrogen_bonds_alone": {"NH₃": 2}}, "levels_eV": {"about": "The edges are the highest filled and lowest empty levels on the mesh, from the vacuum over the top face. The whole slab's are often states of its untreated back, so the upper half's take only levels with a third or more of their weight above about the starting slab's middle, and can jump by 1 eV or more as a level crosses that share. They are a thin slab's, which may be surface states, and aren't the bulk's ionisation energy or electron affinity.", "edges": {"r²SCAN+rVV10": {"before": {"whole_slab": [-5.29, -1.14], "upper_half": [-5.29, -1.14]}, "after": {"whole_slab": [-5.42, -1.32], "upper_half": [-5.42, -0.96]}}, "HSE06": {"before": {"whole_slab": [-5.93, -1.02], "upper_half": [-5.93, -1.02]}, "after": {"whole_slab": [-6.1, -1.24], "upper_half": [-6.1, -0.89]}}}, "rise_of_the_vacuum_level_over_the_held_atoms'_potential": {"r²SCAN+rVV10": 0.24, "RPBE": 0.24, "rev-vdW-DF2": 0.23, "HSE06": 0.26}}, "other_structures": {"others_that_r²SCAN+rVV10_relaxed_to_within_0.01_to_0.2_eV_a_cell": 6, "some_with_other_sites_or_bonds (which needn't be the next lowest)": [{"r²SCAN+rVV10_energy_above_this_one_eV_a_cell": 0.31, "added_atoms": "2 F bonded to 1 Al; 2 H bonded to 1 N. Broken bonds of the surface's own: 2."}]}, "structure": {"about": "Relaxed in r²SCAN+rVV10, in Cartesian Å, and without its 96 deepest atoms.", "cell": [[10.556, 0.0, 0.0], [-4.685, 8.773, 0.0], [0.0, 0.0, 34.0]], "added": ["H 1.08 5.52 17.77", "H 3.44 1.16 17.76", "F 8.30 0.98 15.08", "F 5.96 5.36 15.08"], "others": ["N 0.89 5.44 16.78", "N 3.23 1.07 16.78", "H 2.27 0.75 16.72", "H -0.08 5.14 16.69", "H 0.91 6.39 16.40", "H 3.23 2.01 16.38", "H 2.58 4.29 15.93", "H 0.24 8.68 15.93", "H 1.01 2.79 15.90", "H -1.33 7.17 15.89", "H -2.71 6.30 15.74", "H -0.37 1.91 15.73", "H 4.18 4.25 15.65", "H 1.84 8.64 15.65", "N 0.94 8.31 15.30", "N 3.28 3.92 15.30", "N 0.45 2.26 15.24", "N -1.90 6.64 15.24", "H 4.63 7.82 14.41", "H 6.97 3.43 14.41", "H 4.20 1.98 14.38", "H 1.85 6.37 14.38", "H 1.44 0.59 14.35", "H -0.90 4.97 14.35", "Al 0.21 2.90 13.56", "Al -2.14 7.29 13.56", "Al 0.61 8.76 13.56", "Al 2.96 4.37 13.56", "Al 8.03 1.45 13.48", "Al 5.68 5.83 13.48", "N 4.79 7.50 13.45", "N 7.14 3.11 13.45", "N 4.39 1.66 13.43", "N 2.05 6.04 13.43", "N 1.66 0.18 13.42", "N -0.68 4.57 13.42", "N -0.50 7.53 12.63", "N 1.84 3.14 12.63", "N 6.93 0.21 12.60", "N 4.59 4.60 12.60", "N -0.89 1.67 12.60", "N 7.32 6.06 12.60", "Al 2.72 1.48 12.59", "Al 0.38 5.87 12.59", "Al 5.46 2.94 12.58", "Al 3.12 7.33 12.58", "Al 0.00 0.02 12.58", "Al -2.34 4.41 12.58"]}, "run_times": ["r²SCAN+rVV10 relaxation of the starting surface in our DFT code, with other functionals' single points (144 atoms): 499 s on 16 vCPUs (AMD EPYC).", "r²SCAN+rVV10 relaxations of a gas in our DFT code, with other functionals' single points, 2 runs (2 to 4 atoms): 56 to 1,851 s each on 8 vCPUs (AMD EPYC).", "relaxations with the treatment undone, on the learned potential PET-MAD-S (1.6): 55 s on 16 vCPUs (AMD EPYC 9755).", "HSE06 single points in our DFT code, from r²SCAN+rVV10's states (144 atoms): 369 s on 32 vCPUs (Intel Xeon).", "basin hopping on the learned potentials PET-MAD-XS and PET-MAD-S (1.6), 5 runs (148 atoms): 1,579 to 2,182 s each on 16 vCPUs (AMD EPYC, Intel Xeon).", "r²SCAN+rVV10 relaxations of a coverage's candidates in our DFT code, with other functionals' single points, 2 runs (148 atoms): 902 to 1,306 s each on 16 vCPUs (AMD EPYC, AMD EPYC 9755).", "relaxations with a learned potential, and not DFT, 3 runs (148 atoms): 1 to 6 s each on one shared H100.", "r²SCAN+rVV10 relaxations of the surfaces that products leave behind, in our DFT code, with other functionals' single points (144 atoms): 828 s on 16 vCPUs (Intel Xeon 6975P-C).", "HSE06 single points in our DFT code, from r²SCAN+rVV10's states (148 atoms): 47 s on one H100."]}